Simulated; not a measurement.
{"formula": "Ti5FeSn3", "space_group": "Pbcm", "property": "relaxed structure and formation energy", "method": {"name": "r²SCAN", "program": "dft", "known_error": "On magnetic metals in our tests, it missed measured formation enthalpies by 0.08 eV per atom and volumes by 2% on average. Its competing phases and elements may have used any of our builds. Put on one zero, their energies agreed within 0.13 meV per atom in nine of ten, but about one magnetic run in fifty ended in another state."}, "notes": ["A learned potential took the relaxation's first steps, and DFT finished it. No distortion of lower symmetry was looked for, except any that an order of spins or orbitals brings, so the crystal may be unstable against one.", "The values with spin–orbit coupling rest on a further run, with no atom moved and the spins started along c. All the others leave it out.", "The hull is built from a list of measured and predicted phases of these elements, in the same method. Most of those were relaxed by a learned potential and then loosely by DFT, which in a few left the potential's cell as it was.", "In our tests the cohesive energies of 22 transition metals missed by 0.4 eV per atom on average, and a compound carries its elements' errors in proportion.", "The states at the Fermi level are averaged over about 0.1 eV.", "A label such as Ti1 counts that element's sites, in the structure's order.", "r²SCAN puts the magnetic metals Cr, Fe and Co too low in energy beside many of their compounds, so one that has been made can seem unstable, most of all where that element is among its competing phases. In our tests, the formation energies of CoSb, Co₂P, Zr₂Co, HfCo₂, FeGe, FeSi and Cr₃Si lay about 0.1 to 0.2 eV per atom above measured ones, but those of Pt's alloys with Cr or Fe (CrPt₃, FePt, FePt₃ and Fe₃Pt) lay about as far below. r²SCAN puts grey tin, the reference for Sn, about 0.1 eV per atom too far below white tin, the metal (against the real difference in Mehl et al., arXiv:2010.07168). So a metal's formation energy can be about 0.1 eV too high for each Sn atom, as our fit to measured intermetallics also finds, with a wide scatter. That changes its energy above the hull only where elemental Sn is a competing phase.", "r²SCAN can give a metal moments that are too large, or that the real one lacks, and can choose the wrong order."], "caution": "Some of these results are doubtful; see the notes after them.", "structure": {"cell": {"a": 14.227, "b": 8.158, "c": 5.542}, "sites": [["Ti", "4c", 0.0818, 0.25, 0], ["Ti", "4c", 0.4135, 0.25, 0], ["Ti", "4d", 0.109, 0.5983, 0.25], ["Ti", "4d", 0.2603, 0.0085, 0.25], ["Ti", "4d", 0.3715, 0.6335, 0.25], ["Fe", "4c", 0.768, 0.25, 0], ["Sn", "4d", 0.0676, 0.9341, 0.25], ["Sn", "4d", 0.2501, 0.3634, 0.25], ["Sn", "4d", 0.4511, 0.9468, 0.25]], "relaxed_in": "r²SCAN", "before_relaxation": {"source": "a calculated one from the Materials Project", "space_group": "P6_3/mcm", "cell": {"a": 8.267, "c": 5.476}, "sites": [["Ti", "4d", "1/3", "2/3", 0], ["Ti", "6g", 0.2408, 0, 0.25], ["Fe", "2b", 0, 0, 0], ["Sn", "6g", 0.6011, 0, 0.25]]}}, "values": {"formation_energy_eV_per_atom": -0.371, "energy_above_hull_meV_per_atom": 0, "cohesive_energy_eV_per_atom": 4.58, "band_gap_eV": 0.0, "states_at_fermi_level_per_eV_per_atom": 0.64, "unenhanced_sommerfeld_coefficient_mJ_per_K2_per_mol_of_atoms": 1.51, "density_g_per_cm3": 6.73, "volume_Å3_per_atom": 17.87, "magnetic_order": "antiferromagnetic", "kind_of_order_is_decided_in_this_method": false, "net_moment_μB_per_formula_unit": 0.0, "formation_energy_with_spin_orbit_eV_per_atom": -0.371, "band_gap_with_spin_orbit_eV": 0.0, "states_at_fermi_level_with_spin_orbit_per_eV_per_atom": 0.64, "dimensions_of_bonding": 3, "is_polar": false, "nearest_neighbours_Å": {"Ti–Fe": 2.55, "Ti–Sn": 2.76, "Ti–Ti": 2.77}, "neighbours": {"Ti1": "6 Ti (2 at 2.77, 2 at 3.18 and 2 at 3.29 Å) and 6 Sn (2 at 2.92, 2 at 2.93 and 2 at 2.95 Å)", "Ti2": "8 Ti (2 at 2.77 and 6 at 3.25 to 3.49 Å) and 6 Sn (2 at 2.86, 2 at 2.87 and 2 at 2.89 Å)", "Ti3": "2 Fe at 2.55 Å, 5 Sn (1 at 2.78, 1 at 2.80 and 3 at 2.85 Å) and 4 Ti (2 at 3.18 and 2 at 3.29 Å)", "Ti4": "2 Fe at 2.55 Å, 5 Sn at 2.76 to 2.96 Å and 7 Ti at 3.25 to 3.50 Å", "Ti5": "2 Fe at 2.60 Å, 5 Sn (2 at 2.80, 1 at 2.95 and 2 at 3.06 Å) and 9 Ti at 3.36 to 3.49 Å", "Fe": "6 Ti (4 at 2.55 and 2 at 2.60 Å), 2 Fe at 2.77 Å and 2 Sn at 3.11 Å", "Sn1": "9 Ti at 2.80 to 2.95 Å and 2 Fe at 3.11 Å", "Sn2 and Sn3": "9 Ti at 2.76 to 3.06 Å and 2 Sn at 3.22 to 3.33 Å"}, "lowest_mixture_of_other_formulas": [{"formula": "Ti5Sn3", "space_group": "P6_3/mcm", "share_of_atoms": 0.571, "formation_energy_eV_per_atom": -0.388, "structure_is_from": "the Materials Project"}, {"formula": "Ti6Sn5", "space_group": "P6_3/mmc", "share_of_atoms": 0.262, "formation_energy_eV_per_atom": -0.397, "structure_is_from": "the Materials Project"}, {"formula": "TiFe2", "space_group": "Fd-3m", "share_of_atoms": 0.167, "formation_energy_eV_per_atom": -0.218, "structure_is_by_analogy": true}], "energy_above_that_mixture_meV_per_atom": -9}, "notes_on_the_results": {"notes": ["The crystal's relaxation began in space group P6_3/mcm with 18 atoms in the primitive cell, and didn't keep that symmetry.", "The formation energy is relative to ω-Ti (lower in r²SCAN than its usual form), ferromagnetic bcc Fe and grey Sn.", "The TiFe₂ in the mixture lies 7 meV per atom below a measured form, which is in space group P6_3/mmc (COD 1539904).", "Another structure of this formula, one from the Materials Project in space group P6_3/mcm, is level with the crystal, and has nearly the same volume.", "The magnetic order is undecided, since the lowest states are too close to rank with confidence.", "Against the structure on which the magnetic orders were first compared, the lowest one's relaxation shifts atoms by up to 0.25 Å."]}, "run_times": {"relaxation_and_ground_state": ["The learned potential PET-OMat, first guess at the structure, which DFT may not use (18 atoms): 10 s on 4 vCPUs (AMD EPYC).", "r²SCAN single point (18 atoms, 45 k-points, spin-polarised): 97 s on 4 vCPUs (Intel Xeon 6975P-C).", "r²SCAN single point (18 atoms, 175 k-points, spin-polarised, light settings): 3.8 min on 16 vCPUs (Intel Xeon).", "r²SCAN relaxation, 2 runs (18 atoms, 175 k-points): 36 s (6 steps) and 3.1 min (spin-polarised, 10 steps) on 4 vCPUs (Intel Xeon 6975P-C).", "r²SCAN relaxation, 2 runs (spin-polarised): 66 s (36 atoms, 60 k-points, 5 steps) and 4.5 min (72 atoms, 30 k-points, 8 steps) on 16 vCPUs (AMD EPYC).", "r²SCAN single point, 7 runs (18 atoms): from 11 s (175 k-points, light settings) to 97 s (324 k-points, spin-polarised) on 4 vCPUs, summing to 6.2 min.", "r²SCAN single point, 8 runs (spin-polarised): from 27 s (18 atoms, 175 k-points, light settings) to 4.8 min (72 atoms, 84 k-points, light settings) on 16 vCPUs, summing to 20 min.", "r²SCAN single point, 3 runs (36 atoms, spin-polarised): from 4 s to 6 s (both of those: 126 k-points, light settings) on one H100 GPU, summing to 17 s.", "r²SCAN single point with band energies (72 atoms, 108 k-points, bands at 54 k-points, spin-polarised): 8.4 min on 16 vCPUs (AMD EPYC).", "r²SCAN single point with density of states (72 atoms, 18 k-points, 144-point k-mesh for the density of states, spin-polarised): 2.9 min on 16 vCPUs (AMD EPYC).", "r²SCAN+SOC single point with density of states (72 atoms, 18 k-points, 144-point k-mesh for the density of states): 18 min on 16 vCPUs (AMD EPYC).", "Together these used 16 vCPU-hours and 17 s of an H100."]}}